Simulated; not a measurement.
{"formula": "Y4GeO8", "space_group": "Pnma", "property": "point defect", "of": {"defect": "interstitial Y"}, "method": {"name": "r²SCAN supercell at one k-point, searched from several starting structures in PBEsol, corrected for its size, and set against HSE06's band edges", "program": "VASP 6.6.1, with our DFT code for the band edges and the permittivity, and pydefect 0.10.1 for the correction"}, "notes": ["Charges from +3 to +1 were calculated, in a supercell of 104 atoms whose images lie 8.9 Å apart. There, at one mean-value k-point, away from Γ, VASP relaxed eight defect structures with PBEsol, and then, with r²SCAN, the best at each charge that the defect held. A relaxation stops, often at its first step in the second functional, once it is predicted to gain under 4 meV more in the first or 8 meV in the second, and that gain is counted. One that runs out of steps may have up to 50 meV left. The size correction (after Kumagai and Oba) uses a static permittivity of 11.3 to 15.3 by axis.", "The remaining notes are on the crystal's structure and ground state.", "The gap in r²SCAN is typically 20 to 30% too narrow, by our tests."], "caution": "Some of these results are doubtful; see the notes after them.", "structure": {"cell": {"a": 18.201, "b": 7.098, "c": 5.438}, "sites": [["Y", "4c", 0.0202, 0.25, 0.0251], ["Y", "4c", 0.2157, 0.25, 0.0289], ["Y", "8d", 0.0975, 0.0067, 0.531], ["Ge", "4c", 0.3205, 0.25, 0.491], ["O", "4c", 0.1215, 0.25, 0.2767], ["O", "4c", 0.1214, 0.25, 0.7764], ["O", "4c", 0.3356, 0.25, 0.8132], ["O", "4c", 0.4016, 0.25, 0.3114], ["O", "8d", 0.0095, 0.5258, 0.2575], ["O", "8d", 0.2261, 0.5557, 0.8645]], "relaxed_in": "r²SCAN", "starting_structure": "a guess, made by putting other elements into another crystal's structure, and relaxing or resizing it with learned potentials"}, "values": {"host_band_gap_eV": 5.0, "stable_charges": [3, 1], "further_charges_may_be_stable": true, "transition_levels": [{"charges": "+3/+1", "above_valence_band_eV": 2.52, "below_conduction_band_eV": 2.48}], "formation_energy_with_fermi_level_at_valence_band_top_eV": {"+3": -3.11, "+2": 0.08, "+1": 1.93}, "formation_energy_with_fermi_level_in_mid_gap_eV": 4.39, "growth_for_these_energies": {"favours_the_defect": "most", "chemical_potentials_from_elements_at_0_K_eV": {"Y": -5.12}, "in_equilibrium_with": ["elemental Ge", "solid Y₂O₃ from the Materials Project"]}, "opposite_growth": {"chemical_potentials_from_elements_at_0_K_eV": {"Y": -8.04}, "in_equilibrium_with": ["O₂ gas at 1000 K and 1 bar", "solid Y₂GeO₅ from the Materials Project"], "adds_to_formation_energy_eV": 2.92}}, "ground_state": {"method": "r²SCAN", "program": "our DFT code", "energy_above_hull_meV_per_atom": 0, "magnetic_order": "none"}, "notes_on_the_results": {"notes": ["Aligned by the mean electrostatic potential, HSE06's valence-band top lies 0.72 eV below r²SCAN's, and its conduction-band bottom 0.29 eV above r²SCAN's, whose gap is 3.99 eV with the supercell's settings. Unless it is said below, a deep level stays put while those edges move, so its depth changes by that edge's shift.", "The level (+3/+1) takes more than one electron at once (negative U), and there the charge +2 lies 0.67 eV higher. It isn't known whether the defect can turn negative.", "At a charge of +3, it has 6 O at 2.16 to 2.34 Å, and 4 Y atoms have moved 0.7 to 0.8 Å away from it. At a charge of +1, it has 5 O at 2.12 to 2.43 Å, and one Ge atom has moved 1.6 Å away from it.", "From its element at 0 K, whatever else that would form, it costs 5.12 eV less.", "These further numbers aren't settled. With a calculated band mass of 0.53 free-electron masses, a hydrogen-like model would bind the electron at a charge of 0 by roughly 0.041 eV.", "No charge more negative than +1 was calculated. The defect may rearrange again to take more carriers, so which of those are stable isn't known.", "These numbers aren't settled, and are only for information. With the Fermi level at the valence-band top, the formation energy came out at 6.90 eV or less at a charge of 0. A bound isn't a run's energy, but that of the next charge with a weakly bound carrier added.", "O₂ is taken as no richer than at 1000 K and 1 bar, and all else is at 0 K. With the Fermi level less than 1.04 eV above the valence-band top its energy is below zero, so it would form until it had pushed the Fermi level back.", "Only its likeliest places were calculated, so a lower one may have been missed. Only the nearest neighbours are listed, so longer bonds may be left out. Where Y has a partly filled d shell, its levels are less sure, since r²SCAN misplaces such a shell. HSE06 often makes so wide a gap too narrow, by a few tenths of an eV or, in the widest, by over 2 eV, so levels may lie further from one edge or both than is given, and one just inside the true gap may be missed. The edges' error also passes into the formation energies of charged states, and of those with a shallow or localised carrier."], "on_the_method": {"known_error": "This sort of defect wasn't checked systematically, but donors' levels deeper than 0.1 eV were 0.4 eV from measured ones on average, and anion vacancies' 0.6 eV; formation energies were 0.5 eV off for Schottky and Frenkel pairs, nearly all in halides, and a like calculation of neutral oxygen vacancies was 0.8 eV off."}}, "run_times": {"this_property": ["Our DFT code, r²SCAN single point (52 atoms, 16 k-points): 28 s on 4 vCPUs (Intel Xeon).", "Our DFT code, HSE06 single point with band energies (52 atoms, 12 k-points, bands at 1 k-point): 2.0 min on 32 vCPUs (AMD EPYC).", "Our DFT code, r²SCAN single point with band energies (52 atoms, 24 k-points, bands at 4 k-points): 14 s on 16 vCPUs (AMD EPYC).", "Our DFT code, r²SCAN DFPT Γ-point phonons, permittivity and Born charges with their ground state (52 atoms, 16 k-points, further k-points of its own for the field's response): 5.3 min on 16 vCPUs (Intel Xeon).", "pydefect, finite-size charge corrections, 11 runs: 2 to 7 s each on 4 vCPUs, summing to 32 s.", "Its runs, timed or not, include those on the perfect crystal, and any on an element, but not those behind its hull of competing phases."]}}